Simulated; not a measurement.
{"formula": "CuScOS", "space_group": "R-3m", "property": "band gap", "method": {"name": "HSE06, without phonons or spin–orbit coupling, but for the values that name the coupling", "program": "dft", "known_error": "In our tests on 80 compounds of Cu or Ag, HSE06 missed the measured gap by 0.35 eV on average, and was usually too narrow."}, "notes": ["HSE06's band edges were sought on its k-mesh, at points where the ground state's bands lie at or near their edges, and where its own levels pointed to a narrower gap. So a place that symmetry doesn't fix is usually taken from those bands, and is only rough.", "Coordinates of k are in the reciprocal axes of the conventional cell."], "values": {"band_gap_eV": 2.3, "gap_type": "indirect", "valence_top_at": "zone-boundary point k = (0, 0, 1.5)", "conduction_bottom_at": "near k = (0.32, 0.31, 0.15)", "least_direct_gap_eV": 2.66, "least_direct_gap_at": "Γ", "band_gap_with_spin_orbit_eV": 2.3}, "structure": {"cell": {"a": 3.626, "c": 28.661}, "sites": [["Cu", "6c", 0, 0, 0.1919], ["Sc", "6c", 0, 0, 0.3786], ["O", "6c", 0, 0, 0.3056], ["S", "6c", 0, 0, 0.1074]], "relaxed_in": "r²SCAN", "starting_structure": "a calculated one from the Alexandria database"}, "ground_state": {"method": "r²SCAN", "program": "dft", "energy_above_hull_meV_per_atom": 50, "band_gap_eV": 1.38, "magnetic_order": "none"}, "notes_on_the_results": {"notes": ["Spin–orbit coupling doesn't change the gap in r²SCAN on this structure, and so is taken not to change HSE06's."]}, "run_times": {"this_property": ["HSE06 single point with band energies (8 atoms, 169 k-points, bands at 5 k-points): 21 s on 16 vCPUs (AMD EPYC).", "r²SCAN+SOC single point with band energies (8 atoms, 100 k-points, with a search for the band edges over many further k-points): 8 s on 16 vCPUs (AMD EPYC).", "Together these used 7.7 vCPU-minutes.", "Of these, the runs added for a study of the band edges with spin–orbit coupling (methods run: r²SCAN+SOC) used 2.1 vCPU-minutes.", "A calculation may also rest on runs that weren't added for it."]}}